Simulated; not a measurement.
{"formula": "Sr8MgMn6O20", "space_group": "P1", "property": "electric field gradients and quadrupole couplings", "method": {"name": "r²SCAN+U (U = 1.7 eV on Mn)", "program": "dft", "known_error": "In our tests on 74 crystals, none a known magnet or with a U, 83 quadrupole couplings lay typically 10% from the measured ones, but small ones can be far off, and in four salts with nearly degenerate d orbitals Fe's Mössbauer splittings were mostly 1.6 to 3 times too large."}, "notes": ["The gradients are for atoms at rest. Vzz is the tensor's principal value of largest size. A coupling is the size of eQVzz/h, for the isotope's tabulated quadrupole moment Q (Stone, IAEA, INDC(NDS)-0833, 2021). A site's number counts its element's sites in the structure's order.", "The gradients are those of the magnetic state, whose order, uneven filling of the orbitals or slight distortion can give a site a gradient or an asymmetry that the structure's symmetry forbids. Where it makes a site's atoms differ, the largest is given. An NQR line leaves out the hyperfine field of that order, which would split it.", "The remaining notes are on the crystal's structure and ground state.", "In our tests on oxides, the gap in r²SCAN with a U missed measured ones by 0.5 eV on average, and was about as often too wide as too narrow.", "r²SCAN+U can choose the wrong magnetic order, or give one to a crystal that really has none."], "caution": "Some of these results are doubtful; see the notes after them.", "values": {"sites": {"Sr1": {"Vzz_1e21_V_per_m2": -6.62, "asymmetry": 0.83, "isotope": "87Sr", "quadrupole_coupling_size_MHz": 48.9, "highest_NQR_line_MHz": 7.67}, "Sr2": {"Vzz_1e21_V_per_m2": 6.74, "asymmetry": 0.64, "isotope": "87Sr", "quadrupole_coupling_size_MHz": 49.7, "highest_NQR_line_MHz": 8.0}, "Sr3": {"Vzz_1e21_V_per_m2": 4.66, "asymmetry": 0.94, "isotope": "87Sr", "quadrupole_coupling_size_MHz": 34.4, "highest_NQR_line_MHz": 5.3}, "Sr4": {"Vzz_1e21_V_per_m2": 11.8, "asymmetry": 0.33, "isotope": "87Sr", "quadrupole_coupling_size_MHz": 87.2, "highest_NQR_line_MHz": 14.4}, "Sr5": {"Vzz_1e21_V_per_m2": -6.54, "asymmetry": 0.65, "isotope": "87Sr", "quadrupole_coupling_size_MHz": 48.2, "highest_NQR_line_MHz": 7.76}, "Sr6": {"Vzz_1e21_V_per_m2": -7.53, "asymmetry": 0.18, "isotope": "87Sr", "quadrupole_coupling_size_MHz": 55.5, "highest_NQR_line_MHz": 9.23}, "Sr7": {"Vzz_1e21_V_per_m2": 8.77, "asymmetry": 0.59, "isotope": "87Sr", "quadrupole_coupling_size_MHz": 64.7, "highest_NQR_line_MHz": 10.5}, "Sr8": {"Vzz_1e21_V_per_m2": -4.29, "asymmetry": 0.9, "isotope": "87Sr", "quadrupole_coupling_size_MHz": 31.7, "highest_NQR_line_MHz": 4.91}, "Mg": {"Vzz_1e21_V_per_m2": -1.27, "asymmetry": 0.82, "isotope": "25Mg", "quadrupole_coupling_size_MHz": 6.13, "highest_NQR_line_MHz": 1.67}, "Mn1": {"Vzz_1e21_V_per_m2": 4.84, "asymmetry": 0.51, "Vzz_axis": "towards a neighbouring O", "isotope": "55Mn", "quadrupole_coupling_size_MHz": 38.6, "highest_NQR_line_MHz": 11.1}, "Mn2": {"Vzz_1e21_V_per_m2": -1.14, "asymmetry": 0.19, "Vzz_axis": "at 61° to its shortest bond (to O)", "isotope": "55Mn", "quadrupole_coupling_size_MHz": 9.13, "highest_NQR_line_MHz": 2.72}, "Mn3": {"Vzz_1e21_V_per_m2": -4.17, "asymmetry": 0.84, "Vzz_axis": "towards a neighbouring O", "isotope": "55Mn", "quadrupole_coupling_size_MHz": 33.3, "highest_NQR_line_MHz": 9.03}, "Mn4": {"Vzz_1e21_V_per_m2": 3.91, "asymmetry": 0.96, "Vzz_axis": "towards a neighbouring O", "isotope": "55Mn", "quadrupole_coupling_size_MHz": 31.2, "highest_NQR_line_MHz": 8.3}, "Mn5": {"Vzz_1e21_V_per_m2": 3.33, "asymmetry": 0.7, "Vzz_axis": "towards a neighbouring O", "isotope": "55Mn", "quadrupole_coupling_size_MHz": 26.6, "highest_NQR_line_MHz": 7.39}, "Mn6": {"Vzz_1e21_V_per_m2": -3.55, "asymmetry": 0.9, "Vzz_axis": "towards a neighbouring O", "isotope": "55Mn", "quadrupole_coupling_size_MHz": 28.3, "highest_NQR_line_MHz": 7.61}, "O1": {"Vzz_1e21_V_per_m2": -6.57, "asymmetry": 0.89, "isotope": "17O", "quadrupole_coupling_size_MHz": 4.07, "highest_NQR_line_MHz": 1.09}, "O2": {"Vzz_1e21_V_per_m2": -7.65, "asymmetry": 0.9, "isotope": "17O", "quadrupole_coupling_size_MHz": 4.73, "highest_NQR_line_MHz": 1.27}, "O3": {"Vzz_1e21_V_per_m2": -5.27, "asymmetry": 0.6, "isotope": "17O", "quadrupole_coupling_size_MHz": 3.26, "highest_NQR_line_MHz": 0.922}, "O4": {"Vzz_1e21_V_per_m2": 5.26, "asymmetry": 0.71, "isotope": "17O", "quadrupole_coupling_size_MHz": 3.25, "highest_NQR_line_MHz": 0.903}, "O5": {"Vzz_1e21_V_per_m2": 6.17, "asymmetry": 0.25, "isotope": "17O", "quadrupole_coupling_size_MHz": 3.82, "highest_NQR_line_MHz": 1.13}, "O6": {"Vzz_1e21_V_per_m2": 7.26, "asymmetry": 0.13, "isotope": "17O", "quadrupole_coupling_size_MHz": 4.49, "highest_NQR_line_MHz": 1.34}, "O7": {"Vzz_1e21_V_per_m2": 5.83, "asymmetry": 0.05, "isotope": "17O", "quadrupole_coupling_size_MHz": 3.61, "highest_NQR_line_MHz": 1.08}, "O8": {"Vzz_1e21_V_per_m2": 10.3, "asymmetry": 0.17, "isotope": "17O", "quadrupole_coupling_size_MHz": 6.38, "highest_NQR_line_MHz": 1.9}, "O9": {"Vzz_1e21_V_per_m2": -6.03, "asymmetry": 0.64, "isotope": "17O", "quadrupole_coupling_size_MHz": 3.73, "highest_NQR_line_MHz": 1.05}, "O10": {"Vzz_1e21_V_per_m2": -6.48, "asymmetry": 0.23, "isotope": "17O", "quadrupole_coupling_size_MHz": 4.01, "highest_NQR_line_MHz": 1.19}, "O11": {"Vzz_1e21_V_per_m2": -6.27, "asymmetry": 0.56, "isotope": "17O", "quadrupole_coupling_size_MHz": 3.88, "highest_NQR_line_MHz": 1.1}, "O12": {"Vzz_1e21_V_per_m2": -6.2, "asymmetry": 0.86, "isotope": "17O", "quadrupole_coupling_size_MHz": 3.84, "highest_NQR_line_MHz": 1.04}, "O13": {"Vzz_1e21_V_per_m2": -6.76, "asymmetry": 0.39, "isotope": "17O", "quadrupole_coupling_size_MHz": 4.18, "highest_NQR_line_MHz": 1.22}, "O14": {"Vzz_1e21_V_per_m2": 12.5, "asymmetry": 0.2, "isotope": "17O", "quadrupole_coupling_size_MHz": 7.73, "highest_NQR_line_MHz": 2.3}, "O15": {"Vzz_1e21_V_per_m2": 5.59, "asymmetry": 0.29, "isotope": "17O", "quadrupole_coupling_size_MHz": 3.46, "highest_NQR_line_MHz": 1.02}, "O16": {"Vzz_1e21_V_per_m2": -5.58, "asymmetry": 0.55, "isotope": "17O", "quadrupole_coupling_size_MHz": 3.46, "highest_NQR_line_MHz": 0.985}, "O17": {"Vzz_1e21_V_per_m2": 4.89, "asymmetry": 0.04, "isotope": "17O", "quadrupole_coupling_size_MHz": 3.02, "highest_NQR_line_MHz": 0.907}, "O18": {"Vzz_1e21_V_per_m2": 5.2, "asymmetry": 0.68, "isotope": "17O", "quadrupole_coupling_size_MHz": 3.22, "highest_NQR_line_MHz": 0.897}, "O19": {"Vzz_1e21_V_per_m2": 8.84, "asymmetry": 0.28, "isotope": "17O", "quadrupole_coupling_size_MHz": 5.47, "highest_NQR_line_MHz": 1.62}, "O20": {"Vzz_1e21_V_per_m2": -5.16, "asymmetry": 0.36, "isotope": "17O", "quadrupole_coupling_size_MHz": 3.2, "highest_NQR_line_MHz": 0.936}}}, "structure": {"cell": {"a": 5.627, "b": 6.69, "c": 13.313, "alpha": 88.17, "beta": 86.33, "gamma": 65.86}, "sites": [["Sr", "1a", 0, 0, 0], ["Sr", "1a", 0.0004, 0.8878, 0.2575], ["Sr", "1a", 0.2831, 0.4265, 0.0187], ["Sr", "1a", 0.3245, 0.4501, 0.5883], ["Sr", "1a", 0.5232, 0.0056, 0.7919], ["Sr", "1a", 0.6397, 0.8627, 0.5429], ["Sr", "1a", 0.7542, 0.4512, 0.2104], ["Sr", "1a", 0.8096, 0.4296, 0.7796], ["Mg", "1a", 0.4045, 0.6841, 0.3942], ["Mn", "1a", 0.0757, 0.9587, 0.6471], ["Mn", "1a", 0.1758, 0.6961, 0.7983], ["Mn", "1a", 0.3742, 0.2023, 0.3055], ["Mn", "1a", 0.4955, 0.9493, 0.1398], ["Mn", "1a", 0.6559, 0.6907, 0.9891], ["Mn", "1a", 0.8929, 0.207, 0.478], ["O", "1a", 0.0089, 0.024, 0.7867], ["O", "1a", 0.0571, 0.2188, 0.3564], ["O", "1a", 0.1303, 0.8743, 0.4993], ["O", "1a", 0.163, 0.1604, 0.1575], ["O", "1a", 0.2202, 0.1502, 0.6206], ["O", "1a", 0.2952, 0.5019, 0.3114], ["O", "1a", 0.3302, 0.3968, 0.7944], ["O", "1a", 0.3948, 0.7159, 0.891], ["O", "1a", 0.3911, 0.7276, 0.1026], ["O", "1a", 0.401, 0.7327, 0.6869], ["O", "1a", 0.4854, 0.8689, 0.284], ["O", "1a", 0.5085, 0.0173, 0.9993], ["O", "1a", 0.6081, 0.1617, 0.1862], ["O", "1a", 0.6095, 0.1276, 0.4027], ["O", "1a", 0.6818, 0.5113, 0.4788], ["O", "1a", 0.7512, 0.1632, 0.6112], ["O", "1a", 0.7923, 0.3908, 0.9882], ["O", "1a", 0.8551, 0.7379, 0.116], ["O", "1a", 0.9147, 0.7063, 0.8933], ["O", "1a", 0.9394, 0.7321, 0.6833]], "relaxed_in": "r²SCAN+U (U = 1.7 eV on Mn)", "starting_structure": "a calculated one from the Materials Project"}, "ground_state": {"method": "r²SCAN+U", "program": "dft", "energy_above_hull_meV_per_atom": 87, "magnetic_order": "antiferromagnetic", "kind_of_order_is_decided_in_this_method": false}, "notes_on_the_results": {"notes": ["By Löwdin's projections, Mn1's d orbitals hold 5.04 electrons, and dxy + dx²−y² − (dxz + dyz)/2 − dz² is +0.05, with z along the axis of Vzz; Mn3's d orbitals hold 5.00 electrons, and dxy + dx²−y² − (dxz + dyz)/2 − dz² is +0.01, with z along the axis of Vzz; Mn4's d orbitals hold 5.04 electrons, and dxy + dx²−y² − (dxz + dyz)/2 − dz² is +0.03, with z along the axis of Vzz. These counts move charge from anions to cations, so they compare only between sites with like neighbours, and to about 0.03 electron. A positive imbalance makes Vzz more positive, but uneven p orbitals, which aren't counted, often outweigh it.", "Where the asymmetry is near 1, Vzz's sign and axis say little.", "The remaining notes are on the crystal's structure and ground state.", "Started from a learned potential's guess instead, DFT relaxes the crystal into another form, with space group P1 and 13.02 Å³ per atom, which is 9 meV per atom lower, and which the energy above the hull doesn't count.", "The magnetic order is undecided, since the lowest states are too close to rank with confidence.", "The electrons with a U may settle in several states, and this is the lowest that a search found in this cell."]}, "run_times": {"this_property": ["r²SCAN+U single point with electric field gradients (70 atoms, 56 k-points, spin-polarised): 9.8 min on 16 vCPUs (Intel Xeon).", "r²SCAN+U single point (70 atoms, 56 k-points, spin-polarised): 20 min on 16 vCPUs (Intel Xeon).", "Together these used 8.0 vCPU-hours."]}}